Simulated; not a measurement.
{"material": "amorphous Hf₉₅Zr₅ oxide", "family": "amorphous high-κ oxides", "design": {"base": "Hf", "second": "Zr", "second_percent": 5, "third": null, "third_percent": 0, "fourth": null, "fourth_percent": 0, "nitrogen": 0}, "nominal_atomic_percent": {"Hf": 31.67, "O": 66.67, "Zr": 1.67}, "method": "One cell of this glass, which learned potentials quenched from the melt and DFT then relaxed. One cell's values scatter about the glass's. Springs kept the hot anions from pairing. So fast a quench leaves more disorder than a real glass has, and the composition may really crystallise or unmix. VASP then calculated the cells in r²SCAN+rVV10 at one k-point, without spin. A learned potential proposes how the ions follow a strain or a field, and directions in which it slides are pinned. That can leave one cell's modulus a fifth too high. The moduli are Voigt's averages, an upper bound. Neighbours are counted within 1.32 times the cation's usual distance to its three nearest anions, and their means are over the cations. The mean bond length averages each kind of bond's median. The formation energy is from the elements' crystals and molecules, with no correction. The electrons' responses are plain r²SCAN's. The spectrum is of independent electrons on a finer mesh, with the empty bands raised by HSE06's shift. Tauc's line is fitted where α is 30,000 to 200,000 per cm, and no gap is given where it ends well below the cells' lowest transitions. The index is at 633 nm, from ε∞ in a finite field, with that spectrum's dispersion.", "check_against_measurements": {"summary": "Against measurements on dense films and bulk glasses of oxides and oxynitrides, this method's mean error, and its root-mean-square error in a change, were: density 1% low and 5% (45 cases); Young's modulus 18% low and 21% (29 cases); index 1% high and 3% (34 cases); dielectric constant κ 3% low and 37% (76 cases); Tauc gap 13% low and 23% (31 cases, and 1 with no value). Over amorphous materials of all sorts, they were 1% high and 2% for 50 bond lengths, and 1% high and 13% for 53 coordination numbers. No formation energy or thermal conductivity was compared.", "properties": {"density": {"bar": "met", "least_change_taken_as_resolved": "12%"}, "Young's modulus": {"bar": "missed, with an error in a change of 21% (23% among films), against a bar of 11% and 64% for predicting no change", "least_change_taken_as_resolved": "26%"}, "refractive index": {"bar": "missed, with an error in a change of 4.1% among films, against a bar of 3.5% and 19% for predicting no change", "least_change_taken_as_resolved": "7%"}, "dielectric constant κ": {"bar": "missed, with an error in a change of 37% (45% among films), against a bar of 15% and 90% for predicting no change", "least_change_taken_as_resolved": "57%"}, "Tauc gap": {"bar": "missed, with an error in a change of 23%, against a bar of 9% and 39% for predicting no change", "least_change_taken_as_resolved": "26%"}, "mean bond length": {"bar": "missed, with an error in a change of 2.7% among films, against a bar of 2% and 22% for predicting no change", "least_change_taken_as_resolved": "4%"}, "mean coordination number": {"bar": "missed, with an error in a change of 13% (15% among films), against a bar of 10% and 69% for predicting no change", "least_change_taken_as_resolved": "17%"}}}, "atoms_in_the_cell": {"Hf": 31, "O": 66, "Zr": 2}, "density_g_per_cm3": 9.473, "youngs_modulus_gpa": 156.815, "mean_coordination": 6.727, "mean_bond_length_angstrom": 2.122, "formation_energy_ev_per_atom": -3.733, "static_dielectric_constant": 20.813, "refractive_index": 2.124, "tauc_gap_ev": 5.382, "bulk_modulus_gpa": 139.563, "shear_modulus_gpa": 59.728, "electronic_dielectric_constant": 4.378, "hse06_gap_between_levels_at_gamma_ev": 5.461, "failures": [], "structure_from_the_learned_potential": {"cubic_cell_side_angstrom": 10.638, "positions_angstrom": {"Hf": [[0.537, 6.481, 6.432], [3.591, 0.745, 2.329], [8.703, 1.516, 5.378], [0.177, 6.446, 9.673], [0.258, 2.963, 7.854], [8.38, 8.432, 7.766], [5.304, 2.659, 7.928], [8.5, 8.864, 0.946], [3.053, 6.749, 1.073], [3.16, 8.213, 4.604], [0.388, 10.171, 6.737], [5.348, 8.735, 2.162], [6.57, 5.963, 2.837], [0.629, 8.29, 2.324], [3.115, 4.932, 5.709], [0.956, 10.027, 10.261], [10.445, 1.268, 2.679], [5.407, 2.937, 4.535], [8.132, 4.346, 8.142], [8.647, 0.954, 9.055], [3.236, 4.94, 9.014], [8.702, 3.9, 0.682], [6.143, 6.239, 6.279], [7.147, 1.121, 1.934], [3.355, 7.946, 7.723], [1.487, 2.198, 5.064], [8.971, 4.478, 4.443], [4.21, 10.04, 9.925], [1.903, 2.629, 0.218], [5.688, 10.256, 6.876], [4.97, 3.764, 0.973]], "O": [[2.172, 6.757, 9.75], [8.065, 0.128, 0.238], [4.122, 9.725, 3.425], [7.428, 4.999, 10.048], [3.25, 3.094, 4.636], [2.017, 6.406, 4.879], [1.594, 3.702, 9.145], [7.467, 10.27, 8.07], [8.649, 0.529, 3.508], [2.179, 8.798, 1.017], [5.6, 4.207, 2.855], [7.119, 9.722, 2.406], [5.072, 8.858, 8.446], [3.957, 9.405, 6.177], [8.841, 2.21, 1.78], [9.622, 1.253, 7.239], [7.458, 2.879, 4.489], [6.359, 7.816, 3.802], [4.674, 8.161, 0.27], [9.249, 8.308, 2.86], [5.022, 4.874, 5.123], [10.1, 9.904, 8.666], [6.352, 4.36, 7.194], [4.042, 7.212, 2.87], [7.363, 5.719, 4.774], [10.329, 8.138, 0.163], [0.578, 1.331, 9.669], [3.725, 3.858, 7.337], [1.516, 1.363, 6.894], [9.94, 6.05, 5.016], [8.295, 4.94, 2.477], [7.192, 0.099, 5.438], [0.526, 2.781, 1.484], [7.528, 6.456, 7.873], [7.807, 8.182, 9.762], [1.371, 6.516, 2.029], [1.492, 8.961, 3.918], [2.963, 4.734, 0.463], [6.863, 8.335, 6.285], [10.187, 7.458, 7.989], [1.577, 8.43, 6.571], [7.25, 2.329, 8.367], [10.563, 10.273, 1.457], [2.662, 0.616, 0.336], [5.4, 1.512, 3.079], [2.469, 9.465, 8.945], [9.306, 3.028, 9.406], [10.237, 5.059, 8.054], [0.013, 0.571, 4.99], [6.682, 2.725, 0.729], [5.137, 10.604, 1.04], [10.08, 5.228, 0.304], [4.519, 3.386, 9.649], [9.399, 9.095, 5.998], [4.712, 6.342, 8.674], [5.254, 1.634, 6.156], [1.174, 3.927, 6.161], [2.288, 6.001, 7.448], [4.224, 6.951, 6.086], [4.889, 0.731, 8.577], [10.263, 2.835, 4.164], [7.043, 7.392, 1.326], [1.846, 1.148, 3.271], [3.487, 2.608, 1.604], [9.033, 3.521, 6.41], [5.266, 5.769, 0.885]], "Zr": [[6.302, 6.781, 9.954], [7.934, 9.091, 4.386]]}}, "structure_relaxed_by_dft": {"cubic_cell_side_angstrom": 10.588, "positions_angstrom": {"Hf": [[0.517, 6.425, 6.384], [3.579, 0.753, 2.336], [8.683, 1.526, 5.377], [0.213, 6.385, 9.625], [0.229, 2.958, 7.821], [8.377, 8.391, 7.78], [5.263, 2.628, 7.857], [8.462, 8.78, 0.985], [3.075, 6.706, 1.062], [3.146, 8.217, 4.621], [0.409, 10.143, 6.745], [5.341, 8.704, 2.173], [6.342, 5.917, 2.954], [0.639, 8.207, 2.324], [3.124, 4.968, 5.603], [0.948, 9.987, 10.234], [10.421, 1.277, 2.664], [5.396, 2.95, 4.506], [8.069, 4.336, 8.062], [8.581, 0.959, 9.049], [3.205, 4.904, 8.913], [8.544, 3.896, 0.67], [6.114, 6.259, 6.255], [7.126, 1.105, 1.956], [3.297, 7.89, 7.743], [1.497, 2.237, 5.047], [8.915, 4.468, 4.336], [4.202, 10.004, 9.889], [1.955, 2.628, 0.175], [5.679, 10.192, 6.859], [4.965, 3.736, 0.865]], "O": [[2.236, 6.764, 9.66], [8.058, 0.091, 0.275], [4.074, 9.666, 3.414], [7.22, 4.899, 9.97], [3.273, 3.118, 4.596], [1.995, 6.409, 4.815], [1.495, 3.801, 9.123], [7.43, 10.201, 8.087], [8.636, 0.537, 3.505], [2.193, 8.735, 1.035], [5.587, 4.055, 2.752], [7.109, 9.67, 2.434], [5.054, 8.769, 8.431], [3.939, 9.384, 6.175], [8.811, 2.227, 1.766], [9.58, 1.219, 7.24], [7.437, 2.883, 4.462], [6.289, 7.825, 3.887], [4.654, 8.127, 0.27], [9.224, 8.248, 2.88], [5.035, 5.016, 4.866], [10.041, 9.854, 8.667], [6.313, 4.313, 7.036], [4.102, 7.121, 2.867], [7.38, 5.738, 4.79], [10.311, 8.084, 0.175], [0.612, 1.35, 9.592], [3.766, 3.896, 7.216], [1.527, 1.415, 6.89], [9.913, 6.024, 4.929], [8.129, 4.916, 2.456], [7.194, 0.107, 5.458], [0.605, 2.745, 1.473], [7.522, 6.409, 7.836], [7.789, 8.102, 9.762], [1.381, 6.427, 1.991], [1.478, 8.941, 3.901], [2.968, 4.705, 0.419], [6.852, 8.308, 6.308], [10.191, 7.434, 7.985], [1.593, 8.387, 6.529], [7.201, 2.317, 8.29], [10.534, 10.208, 1.476], [2.664, 0.597, 0.345], [5.396, 1.456, 3.128], [2.452, 9.442, 8.908], [9.23, 3.025, 9.359], [10.15, 5.053, 7.982], [0.039, 0.604, 5.009], [6.644, 2.62, 0.647], [5.137, 10.55, 1.054], [9.882, 5.261, 0.272], [4.302, 3.193, 9.565], [9.392, 9.049, 6.009], [4.722, 6.253, 8.601], [5.219, 1.607, 6.112], [1.172, 3.978, 6.112], [2.266, 5.971, 7.385], [4.182, 6.93, 6.08], [4.892, 0.702, 8.526], [10.238, 2.849, 4.129], [6.954, 7.343, 1.403], [1.857, 1.16, 3.288], [3.516, 2.6, 1.593], [9.012, 3.476, 6.382], [5.186, 5.743, 0.889]], "Zr": [[6.232, 6.769, 9.935], [7.928, 9.04, 4.401]]}}, "run_times": ["melt and quench on the learned potential PET-MAD-S 1.6, 4 runs (99 atoms): 4,427 to 6,131 s each on 4 vCPUs (AMD EPYC).", "r²SCAN+rVV10 relaxation in VASP, 6 runs (99 atoms): 254 to 1,139 s each on 16 vCPUs (AMD EPYC, Intel Xeon).", "r²SCAN response to a field in VASP, 4 runs (99 atoms): 843 to 1,996 s each on 16 vCPUs (AMD EPYC, Intel Xeon).", "r²SCAN+rVV10 force constants in VASP, 4 runs (99 atoms): 534 to 1,005 s each on 16 vCPUs (AMD EPYC, Intel Xeon).", "r²SCAN+rVV10 elastic constants in VASP, 6 runs (99 atoms): 823 to 1,295 s each on 16 vCPUs (AMD EPYC, Intel Xeon).", "HSE06 levels in VASP, 4 runs (99 atoms): 173 to 1,068 s each on 16 vCPUs (AMD EPYC, Intel Xeon).", "r²SCAN optical spectrum in VASP, 4 runs (99 atoms): 512 to 818 s each on 16 vCPUs (AMD EPYC, Intel Xeon).", "melt and quench on the learned potential PET-MAD-S 1.6 (with VASP's single points, to correct its pressure), 2 runs (99 atoms): 7,315 to 7,684 s each on 4 vCPUs (AMD EPYC)."]}